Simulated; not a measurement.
{"formula": "Ba2FeMoO6", "space_group": "Immm", "property": "Bader charges", "method": {"name": "r²SCAN+U (U = 2.5 eV on Fe and 2.7 eV on Mo), with Bader's analysis of the density", "program": "our DFT code", "known_error": "In our tests on over 100 crystals, our DFT code's and VASP's mean charges of an element differed by 0.01 e in the median, and by about 0.3 e at most, in perchlorates, where our DFT code's match a calculation with all the electrons."}, "notes": ["A Bader charge is not an oxidation state: in a salt it's usually smaller, and in an alloy it also counts how the atoms share the space.", "Our own script averages the atoms' charges, and gives any maximum of the density on a bond between two like atoms of a non-metal or metalloid to those atoms.", "The remaining notes are on the crystal's structure and ground state.", "In our tests on oxides, the gap in r²SCAN with a U missed measured ones by 0.5 eV on average, and was about as often too wide as too narrow.", "r²SCAN+U can choose the wrong magnetic order, or give one to a crystal that really has none.", "With a U, an order of the d orbitals can distort a crystal far more than it really does."], "values": {"mean_charges_e": {"Ba": 1.6, "Fe": 1.53, "Mo": 2.85, "O": -1.26}, "mean_basin_volumes_Å3": {"Ba": 21.2, "Fe": 9.1, "Mo": 8.3, "O": 12.5}}, "structure": {"cell": {"a": 5.689, "b": 5.765, "c": 8.213}, "sites": [["Ba", "4i", 0, 0, 0.2482], ["Fe", "2b", 0, 0.5, 0.5], ["Mo", "2d", 0.5, 0, 0.5], ["O", "4j", 0.5, 0, 0.2654], ["O", "8n", 0.2394, 0.2631, 0]], "relaxed_in": "r²SCAN+U (U = 2.5 eV on Fe and 2.7 eV on Mo)", "starting_structure": "a measured one from the Crystallography Open Database"}, "ground_state": {"method": "r²SCAN+U", "program": "our DFT code", "energy_above_hull_meV_per_atom": 0, "magnetic_order": "antiferromagnetic"}, "notes_on_the_results": {"notes": ["The remaining notes are on the crystal's structure and ground state.", "The crystal's structure is within 0.1 Å of space group Fm-3m.", "The crystal's relaxation began in space group Fm-3m with 10 atoms in the primitive cell, and didn't keep that symmetry."]}, "run_times": {"this_property": ["Our DFT code, r²SCAN+U single point with Bader charges (20 atoms, 160 k-points, spin-polarised): 26 s on 16 vCPUs (AMD EPYC)."]}}